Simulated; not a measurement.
{"formula": "MgCuAl4", "space_group": "Cmcm", "property": "orbital make-up of the electronic states", "method": {"name": "r²SCAN, with Löwdin's projections of the states", "program": "our DFT code", "known_error": "In our tests on 61 crystals, our DFT code and VASP agreed within 0.05 eV on a centre and 1 point on a share nine times in ten, but another choice of orbitals often changes a share by 10 to 60% of itself, and typically moves a centre by 0.1 eV, or by 0.3 for an early metal's d and 0.7 for a metal's p."}, "notes": ["Our DFT code projects the states on free atoms' orbitals, made orthogonal by Löwdin's method, and our own script averages over energy, so counts and shares are approximate.", "A shell's centre is the mean energy of the middle 80% of its filled states, over all its element's atoms, and its marks are the means around their 10% and 90% points. Its count includes its share of the bonds, so a formally empty shell has one too.", "Energies are from the Fermi level, and states are counted down to −12 eV, or −17 for Al 3p. A shell may have gaps between its marks, so its centre is a mean and needn't be a level. Weight in a distant band can pull a mark far out, and the centre too.", "Densities of states are of both spins, and are converged to about 5%, except beside narrow peaks and in dips. Those at the Fermi level are averaged over about 0.1 eV, so beside a steep edge they take in its tail."], "caution": "Some of these results are doubtful; see the notes after them.", "structure": {"cell": {"a": 3.906, "b": 14.506, "c": 7.078}, "sites": [["Mg", "4c", 0, 0.3765, 0.25], ["Cu", "4c", 0, 0.7392, 0.25], ["Al", "4a", 0, 0, 0], ["Al", "4c", 0, 0.5705, 0.25], ["Al", "8f", 0, 0.184, 0.0576]], "relaxed_in": "r²SCAN", "starting_structure": "a calculated one from the Alexandria database"}, "values": {"filled_shells": {"Cu 3d": {"electrons_per_atom": 9.7, "centre_eV": -4.61, "lower_mark_eV": -5.4, "upper_mark_eV": -3.6}, "Al 3p": {"electrons_per_atom": 2.4, "centre_eV": -3.97, "lower_mark_eV": -8.1, "upper_mark_eV": -1.0}}, "states_at_the_fermi_level_per_eV_per_atom": 0.31, "mean_states_per_eV_per_atom_in_ranges_from_the_fermi_level": {"−1.5 to 0 eV": 0.28, "−0.3 to 0 eV": 0.24, "0 to 0.3 eV": 0.36, "0 to 1.5 eV": 0.37}, "shares_at_the_fermi_level_percent": {"Al 3p": 55, "Cu 3d": 4, "the rest": 42}, "states_at_the_fermi_level_per_eV_per_atom_of_its_element": {"Cu 3d": 0.067, "Al 3p": 0.26}}, "ground_state": {"method": "r²SCAN", "program": "our DFT code", "energy_above_hull_meV_per_atom": 49, "magnetic_order": "none"}, "notes_on_the_results": {"notes": ["Within 1.5 eV of the Fermi level the density of states, per eV and atom and averaged over about 0.1 eV, is highest (0.43) at the upper end of that range. Within 1.5 eV of the Fermi level it is lowest (0.20) at −0.30 eV.", "The rest of the states lies in shells that aren't named, such as most elements' outer s, or in no orbital, as between the atoms. At the Fermi level it is so large that the named shells are a poor description. Most metals' empty p shells aren't projected on, so their neighbours' counts and shares take in part of that weight.", "The remaining notes are on the crystal's structure and ground state.", "The crystal's relaxation began in space group P2_1/m with 12 atoms in the primitive cell, and ended within 0.03 Å of the higher symmetry of space group Cmcm."]}, "run_times": {"this_property": ["Our DFT code, r²SCAN single point with density of states (12 atoms, 250 k-points, 1,530-point k-mesh for the density of states): 29 s on 16 vCPUs (AMD EPYC)."]}}